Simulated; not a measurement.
{"material": "amorphous SiO₂/largely crystalline HfO₂ with an oxide layer of 75% Sn and 25% Y", "family": "dipole layers between amorphous silica and largely crystalline hafnia", "design": {"dopant": "Sn", "codopant": "Y", "share": 25}, "added_cations_1e14_per_cm2": {"Sn": 5.44, "Y": 1.81}, "method": "Learned potentials made this structure. NEP89 quenched the two films, and PET-MAD relaxed them, and then, with every mass set to 25 u, melted the middle of the stack at 5000 K, held it at 3200 K for 4.5 ps, cooled it to 1400 K in 9 ps and then to 100 K, and relaxed it. r²SCAN at 500 eV (PAW, Γ point, dipole correction) then relaxed it for up to 12 steps, towards 0.12 eV/Å. Atoms tagged 0 stayed where the potentials put them, and those tagged 2 moved as one body. The undoped stacks' and crystalline oxides' values were calculated beforehand in the DFT code, with the same PAW files. A threshold shift is the vacuum step of a blank, which is the same stack with a layer of HfO₂, less this stack's.", "check_against_measurements": "This method missed its check: for six elements, differences between mean shifts were 0.32 V off, where 0.25 was allowed and predicting no change gives 0.44. That supports a large change's direction, and not its size. The other quantities are unchecked. No measured shift was compared for Sn. Measured with Y alone, in other stacks: −0.14 V for 0.1 nm of its oxide, and −0.22 V for 0.7 nm (Zheng et al., IEEE Transactions on Electron Devices, 2022).", "limits": "There is no silicon channel, gate metal or fixed charge, and the layer was put at the interface by hand. The potentials have no explicit long-range electrostatics. PET-MAD's energies favour large dipoles more than r²SCAN's do, so it probably exaggerates differences between layers. The slab's free faces can set its gap. The melt's height is fixed by an assumed volume for each oxide, which the added thickness mostly repeats.", "note": "This is one small glass. Its step scatters from glass to glass by 0.6 to 1.2 V, depending on the layer, so only the mean of many is a prediction. A state's shares are as the DFT code divides it among the atoms, and another division would give other shares.", "zero_of_the_shifts": "The blank only adds HfO₂ to HfO₂, which should shift nothing, yet its vacuum step lies 0.26 ± 0.05 V from that of the stack with no layer, for an unknown cause. So the zero of these shifts is unsure by about that much, and those from the blank were mostly more negative than the measured ones. This layer's mean shift is negative from the blank and positive from the stack with no layer, so the calculation doesn't show which way it moves a threshold.", "threshold_shift_of_all_cells_V": {"mean": -0.056, "standard_error": 0.067, "cells": 123, "mean_from_the_stack_with_no_layer": 0.187}, "r2SCAN": {"vacuum_step_hafnia_less_silica_eV": -1.722, "slab_gap_eV": 3.217, "highest_filled_state_shares": {"O": 0.96, "Si": 0.0, "Hf": 0.02, "Sn": 0.02, "Y": 0.0}, "lowest_empty_state_shares": {"O": 0.59, "Si": 0.03, "Hf": 0.06, "Sn": 0.31, "Y": 0.01}, "threshold_shift_V": -0.069, "largest_force_left_eV_per_angstrom": 0.595, "dopants": {"Sn": {"effective_coordination_number": 4.54, "oxygen_bond_angstrom": 1.998, "share_of_its_oxygens_on_Si": 0.4, "share_of_its_oxygens_on_Hf": 0.56}, "Y": {"effective_coordination_number": 4.52, "oxygen_bond_angstrom": 2.235, "share_of_its_oxygens_on_Si": 0.6, "share_of_its_oxygens_on_Hf": 0.4}}, "Si_O_Si_bridges": 39, "oxygens_on_one_Si": 17, "O_O_bonds": 0}, "structure_from_the_learned_potentials": {"cell_angstrom": [10.5, 10.5, 29.0], "elements": "O O Si O Si O Si O O O O Si O Si O O Si O O O O O O Si O O O O Si O O O Si Si Si O O Si O O Si O Si O O Si Si O O Si O Si Si O Si Si O O O O O O O O O O O Si O O Si Si Hf O O Hf O Hf Hf O O O O O O Hf O Hf O O O O O Hf Hf O Hf Hf O O Hf Hf O O Hf Hf Hf O O Hf O Hf O O O O O O Hf Hf O O O Hf O Hf O O O O O O O O O O O O Hf O O O Hf Hf O O Sn Sn Y O O Sn O Y Sn O O Sn O O O O O O Sn O O", "tags": "11100011000100101010111111001111011110100100110001010000101110011011010122222211221222221121222212211121121121211122221212121121112111112112112111111111111111111111111", "positions_angstrom": [[6.785, 2.957, 10.779], [6.31, 5.414, 10.139], [0.194, 5.736, 11.898], [10.055, 2.446, 8.922], [4.059, 4.326, 5.972], [10.076, 6.903, 7.763], [5.014, 6.26, 10.581], [8.24, 2.778, 12.947], [9.13, 8.247, 5.885], [6.52, 6.773, 7.727], [8.006, 0.011, 5.817], [4.957, 9.316, 10.609], [5.602, 4.932, 5.906], [1.937, 6.441, 5.664], [1.216, 7.513, 9.676], [5.473, 0.71, 6.554], [6.108, 4.768, 14.678], [7.048, 4.171, 7.958], [7.678, 4.757, 15.111], [9.766, 10.467, 7.67], [8.834, 0.285, 10.097], [6.391, 9.964, 10.9], [3.348, 1.664, 10.572], [3.022, 0.594, 9.339], [4.782, 3.426, 9.288], [9.517, 6.872, 12.159], [3.003, 5.303, 5.126], [2.064, 6.485, 7.289], [7.973, 9.581, 10.751], [5.277, 3.89, 15.813], [1.942, 3.731, 9.301], [4.954, 6.502, 12.132], [3.913, 1.186, 6.398], [9.318, 8.18, 13.119], [6.317, 3.9, 9.495], [1.73, 10.324, 9.828], [0.012, 4.659, 13.162], [9.46, 9.825, 6.18], [5.937, 3.99, 13.223], [7.665, 1.368, 8.011], [1.809, 9.397, 5.921], [7.985, 8.186, 9.846], [6.841, 5.403, 6.903], [6.835, 9.361, 7.93], [8.454, 9.246, 12.233], [0.5, 3.347, 9.98], [6.793, 7.977, 8.785], [0.389, 10.054, 5.396], [3.007, 0.001, 5.689], [5.979, 0.248, 14.282], [3.948, 2.685, 5.68], [3.423, 4.303, 9.016], [1.074, 7.456, 8.124], [0.328, 6.162, 5.359], [9.141, 1.09, 8.686], [9.542, 6.713, 6.237], [6.314, 1.17, 18.051], [3.537, 4.511, 7.452], [4.311, 10.071, 9.368], [6.1, 1.342, 13.053], [10.389, 4.749, 10.572], [3.166, 1.264, 7.844], [1.465, 8.93, 7.484], [2.106, 0.434, 12.558], [5.415, 7.807, 9.83], [2.218, 7.992, 5.159], [0.264, 9.048, 13.197], [6.726, 2.764, 12.443], [8.254, 5.712, 6.124], [0.846, 2.35, 11.207], [6.946, 0.243, 7.06], [2.297, 1.878, 11.785], [9.909, 8.742, 23.437], [2.905, 2.245, 21.868], [8.154, 4.649, 23.864], [8.157, 0.835, 22.348], [9.903, 2.247, 21.865], [4.656, 0.835, 22.352], [4.745, 10.224, 18.345], [0.15, 1.481, 17.968], [2.905, 7.493, 21.852], [1.157, 9.887, 23.869], [8.212, 1.535, 20.022], [8.16, 9.891, 23.869], [9.907, 4.966, 22.049], [6.407, 8.744, 23.441], [6.405, 10.22, 22.059], [1.158, 6.081, 22.332], [1.156, 1.058, 20.315], [6.699, 6.478, 17.907], [4.653, 9.89, 23.874], [1.549, 6.269, 20.166], [9.912, 7.493, 21.849], [2.907, 3.498, 23.45], [6.406, 3.502, 23.445], [8.155, 2.205, 23.821], [6.238, 2.391, 19.721], [9.905, 3.499, 23.447], [9.908, 10.22, 22.053], [9.165, 9.688, 17.27], [9.145, 3.526, 14.522], [10.068, 2.257, 19.735], [4.658, 2.203, 23.825], [4.72, 0.697, 15.252], [6.186, 7.599, 19.542], [1.157, 0.834, 22.347], [2.917, 1.949, 19.713], [0.699, 8.818, 19.492], [1.157, 7.445, 23.807], [9.489, 7.795, 19.736], [1.157, 4.643, 23.865], [3.036, 5.141, 19.304], [2.264, 4.898, 17.412], [2.742, 9.756, 18.371], [6.407, 4.966, 22.044], [8.159, 7.451, 23.803], [6.402, 2.246, 21.864], [2.908, 4.963, 22.051], [2.654, 8.112, 19.736], [8.157, 6.084, 22.33], [8.804, 2.403, 16.168], [4.658, 4.648, 23.865], [8.167, 6.161, 20.233], [2.906, 8.742, 23.439], [6.956, 3.801, 18.713], [8.054, 0.849, 16.995], [1.152, 2.2, 23.822], [9.757, 3.947, 18.564], [4.613, 8.87, 19.878], [9.281, 6.865, 17.93], [6.409, 7.496, 21.851], [0.229, 2.185, 14.068], [1.33, 0.039, 15.805], [4.695, 0.922, 20.169], [3.271, 6.985, 18.188], [3.349, 8.134, 15.099], [4.66, 7.45, 23.803], [7.846, 8.765, 19.798], [0.848, 3.415, 17.219], [2.907, 10.218, 22.056], [8.719, 7.911, 14.555], [6.059, 8.925, 17.696], [4.657, 6.082, 22.33], [0.785, 9.69, 17.46], [5.694, 6.336, 14.768], [1.018, 7.905, 16.751], [4.602, 7.643, 13.695], [2.49, 6.713, 16.248], [7.763, 7.944, 16.449], [7.26, 0.198, 15.333], [2.821, 3.004, 12.835], [4.118, 2.369, 16.039], [5.804, 9.218, 13.825], [1.713, 8.676, 11.329], [8.202, 5.231, 18.409], [3.635, 1.605, 17.805], [2.236, 2.773, 15.719], [0.795, 0.323, 14.01], [1.624, 3.442, 19.338], [4.294, 3.491, 19.718], [1.576, 6.494, 12.066], [0.174, 4.416, 15.691], [4.604, 6.225, 20.224], [3.945, 8.877, 11.767], [1.669, 3.992, 14.116], [3.695, 5.685, 9.866], [2.768, 5.514, 14.683]]}, "structure_after_r2SCAN": {"cell_angstrom": [10.5, 10.5, 29.0], "elements": "O O Si O Si O Si O O O O Si O Si O O Si O O O O O O Si O O O O Si O O O Si Si Si O O Si O O Si O Si O O Si Si O O Si O Si Si O Si Si O O O O O O O O O O O Si O O Si Si Hf O O Hf O Hf Hf O O O O O O Hf O Hf O O O O O Hf Hf O Hf Hf O O Hf Hf O O Hf Hf Hf O O Hf O Hf O O O O O O Hf Hf O O O Hf O Hf O O O O O O O O O O O O Hf O O O Hf Hf O O Sn Sn Y O O Sn O Y Sn O O Sn O O O O O O Sn O O", "tags": "11100011000100101010111111001111011110100100110001010000101110011011010122222211221222221121222212211121121121211122221212121121112111112112112111111111111111111111111", "positions_angstrom": [[6.91, 2.949, 10.642], [6.36, 5.43, 10.162], [0.315, 5.691, 11.581], [10.055, 2.446, 8.922], [4.059, 4.326, 5.972], [10.076, 6.903, 7.763], [5.072, 6.284, 10.597], [8.48, 2.845, 12.677], [9.13, 8.247, 5.885], [6.52, 6.773, 7.727], [8.006, 0.011, 5.817], [5.073, 9.368, 10.627], [5.602, 4.932, 5.906], [1.937, 6.441, 5.664], [1.27, 7.412, 9.687], [5.473, 0.71, 6.554], [6.401, 4.837, 14.545], [7.048, 4.171, 7.958], [7.939, 4.691, 15.089], [9.766, 10.467, 7.67], [8.898, 0.293, 10.083], [6.52, 9.96, 10.922], [3.413, 1.716, 10.468], [3.117, 0.584, 9.333], [4.825, 3.473, 9.294], [9.959, 7.072, 11.783], [3.003, 5.303, 5.126], [2.064, 6.485, 7.289], [8.081, 9.564, 10.717], [5.392, 4.008, 15.537], [2.005, 3.736, 9.27], [4.956, 6.569, 12.13], [3.913, 1.186, 6.398], [9.647, 8.215, 12.92], [6.361, 3.933, 9.47], [1.892, 10.22, 9.868], [0.055, 4.619, 12.804], [9.46, 9.825, 6.18], [6.239, 4.092, 13.07], [7.665, 1.368, 8.011], [1.809, 9.397, 5.921], [8.029, 8.174, 9.809], [6.841, 5.403, 6.903], [6.835, 9.361, 7.93], [8.693, 9.272, 12.154], [0.554, 3.322, 9.888], [6.793, 7.977, 8.785], [0.389, 10.054, 5.396], [3.007, 0.001, 5.689], [6.411, 0.362, 14.174], [3.948, 2.685, 5.68], [3.474, 4.336, 9.017], [1.074, 7.456, 8.124], [0.328, 6.162, 5.359], [9.141, 1.09, 8.686], [9.542, 6.713, 6.237], [6.643, 1.013, 17.696], [3.537, 4.511, 7.452], [4.441, 10.113, 9.369], [6.339, 1.405, 12.89], [10.411, 4.776, 10.285], [3.166, 1.264, 7.844], [1.465, 8.93, 7.484], [2.419, 0.668, 12.583], [5.456, 7.839, 9.845], [2.218, 7.992, 5.159], [0.582, 9.081, 13.073], [6.948, 2.815, 12.294], [8.254, 5.712, 6.124], [0.912, 2.364, 11.141], [6.946, 0.243, 7.06], [2.42, 2.044, 11.699], [10.21, 8.551, 22.948], [3.206, 2.054, 21.38], [8.455, 4.458, 23.375], [8.458, 0.643, 21.86], [10.204, 2.056, 21.377], [4.957, 0.643, 21.863], [5.062, 10.161, 17.813], [0.276, 1.396, 17.6], [3.206, 7.301, 21.363], [1.458, 9.695, 23.38], [8.571, 1.564, 19.369], [8.461, 9.7, 23.381], [10.208, 4.774, 21.56], [6.708, 8.552, 22.952], [6.706, 10.028, 21.571], [1.459, 5.889, 21.843], [1.401, 0.97, 19.842], [6.936, 6.367, 17.467], [4.954, 9.699, 23.386], [1.816, 6.098, 19.737], [10.213, 7.302, 21.36], [3.208, 3.307, 22.961], [6.707, 3.31, 22.956], [8.455, 2.014, 23.332], [6.456, 2.348, 19.243], [10.206, 3.308, 22.959], [10.209, 10.028, 21.564], [9.444, 9.734, 16.875], [9.45, 3.541, 14.227], [10.429, 2.349, 19.338], [4.959, 2.012, 23.336], [5.081, 0.716, 15.073], [6.469, 7.466, 19.09], [1.458, 0.642, 21.859], [3.192, 1.72, 19.18], [0.981, 8.665, 19.085], [1.458, 7.253, 23.319], [9.792, 7.511, 19.229], [1.458, 4.452, 23.376], [3.297, 5.023, 18.845], [2.436, 5.003, 16.981], [2.997, 9.953, 18.26], [6.708, 4.775, 21.555], [8.46, 7.259, 23.314], [6.703, 2.054, 21.376], [3.209, 4.772, 21.562], [2.975, 8.114, 19.411], [8.458, 5.892, 21.841], [9.356, 2.771, 16.135], [4.959, 4.456, 23.377], [8.473, 5.933, 19.722], [3.207, 8.55, 22.951], [7.257, 3.601, 18.071], [8.578, 1.067, 16.909], [1.453, 2.009, 23.333], [10.154, 4.069, 18.232], [4.938, 8.79, 19.421], [9.521, 6.744, 17.364], [6.71, 7.305, 21.362], [0.179, 1.992, 14.015], [1.902, 0.192, 15.715], [5.001, 0.813, 19.703], [3.561, 7.016, 17.887], [3.861, 8.369, 15.226], [4.961, 7.258, 23.314], [8.204, 8.557, 19.313], [1.002, 3.441, 16.662], [3.208, 10.026, 21.567], [9.105, 7.706, 14.285], [6.318, 8.794, 17.269], [4.958, 5.891, 21.842], [1.0, 9.786, 17.246], [6.204, 6.46, 14.61], [1.23, 8.068, 16.351], [4.968, 7.763, 13.742], [2.74, 6.887, 16.048], [7.974, 7.927, 16.078], [7.719, 0.598, 15.125], [2.972, 3.35, 12.47], [4.262, 2.433, 15.55], [6.32, 9.266, 13.833], [1.918, 8.604, 11.266], [8.432, 5.071, 17.704], [3.955, 1.579, 17.293], [2.477, 3.041, 15.122], [1.109, 0.331, 13.976], [1.962, 3.271, 18.721], [4.574, 3.359, 19.243], [1.844, 6.074, 12.036], [0.524, 4.658, 15.192], [4.915, 6.06, 19.761], [4.103, 8.982, 11.835], [2.014, 4.669, 13.601], [3.762, 5.736, 9.838], [3.267, 5.955, 14.384]]}, "run_times": ["melt and quench of 2 cells with the learned potential PET-MAD, 64 runs (167 atoms): 2,192 to 5,399 s each on 4 vCPUs (AMD EPYC, Intel Xeon).", "r²SCAN relaxation, 127 runs (167 atoms): 117 to 1,279 s each on 16 vCPUs (AMD EPYC, Intel Xeon).", "HSE06 single point, 4 runs (167 atoms): 496 to 995 s each on 16 vCPUs (AMD EPYC, Intel Xeon)."]}